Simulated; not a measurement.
{"formula": "Sc2Mg2AgAu2Zn", "space_group": "P-4m2", "property": "surface energy and work function", "of": {"face": "(1 0 1)", "terminations": ["AgZn, with 2 Sc at 0.96 Å beneath it as cut", "2 Mg, with 2 Au at 0.96 Å beneath it as cut"]}, "method": {"name": "r²SCAN on a slab", "program": "dft", "known_error": "In our r²SCAN tests, work functions were 0.2 eV too low on average and up to 0.7 (37 faces of 16 crystals), and five elements' mean surface energies within 21% of measurement; compounds' are untested."}, "notes": ["The surface stress is rough: in our test on one face of a metal, it went from 0.8 to 1.9 N/m with the mesh and the thickness.", "The slab's two sides differ, so its energy and stress are their means, and any pair of numbers is in the order of the terminations.", "The slab is bare and stoichiometric. A learned potential (PET-OMat) chose its cut and starting positions, from which r²SCAN relaxed it, with its middle held. A reconstruction may have been missed, and no other thickness was tried.", "The values leave out spin–orbit coupling."], "structure": {"cell": {"a": 4.691, "c": 6.621}, "sites": [["Sc", "2g", 0, 0.5, 0.2543], ["Mg", "2g", 0, 0.5, 0.7493], ["Ag", "1a", 0, 0, 0], ["Au", "1b", 0.5, 0.5, 0], ["Au", "1d", 0, 0, 0.5], ["Zn", "1c", 0.5, 0.5, 0.5]], "relaxed_in": "r²SCAN", "starting_structure": "a calculated one from the Open Quantum Materials Database", "slab": {"atoms": 24, "thickness_A": 11.5, "surface_cell": {"a": 4.69, "b": 8.11, "gamma": 90.0}}}, "values": {"mean_surface_energy_J_per_m2": 1.26, "work_function_eV": [3.9, 3.47], "mean_tensile_surface_stress_averaged_over_directions_N_per_m": 0.8, "outer_atoms_move_out_from_slab_middle_A": [{"Zn": -0.37, "Ag": -0.22}, {"Mg": -0.07}]}, "ground_state": {"method": "r²SCAN", "program": "dft", "energy_above_hull_meV_per_atom": 3, "magnetic_order": "none"}, "notes_on_the_results": {"notes": ["The cut breaks 15.8 Sc–Mg (3.28 to 3.34 Å), 7.9 Ag–Au (3.31 to 3.32 Å), 7.9 Au–Zn (3.31 to 3.32 Å), 7.9 Mg–Ag (2.87 Å), 7.9 Mg–Zn (2.87 Å), 5.3 Mg–Au (2.87 Å), 5.3 Sc–Au (2.85 to 2.89 Å), 2.6 Sc–Ag (2.89 Å) and 2.6 Sc–Zn (2.85 Å) bonds per nm², for the two new faces together.", "Another cut of this face gives 1.27 J/m², as the mean of its two sides."]}, "run_times": {"this_property": ["The learned potential PET-OMat, first guess at the structure, which DFT may not use (8 atoms): 11 s on 4 vCPUs (AMD EPYC).", "The learned potential PET-OMat, screening and relaxations of candidate slabs, 4 runs (at most 112 atoms): from 34 s (1 face) to 2.9 min (13 faces) on 16 vCPUs (AMD EPYC), summing to 4.8 min.", "r²SCAN relaxation in a fixed cell, 6 runs (cell with vacuum): from 27 s (16 atoms, 64 k-points, 3 steps) to 3.3 min (48 atoms, 20 k-points, 5 steps) on 16 vCPUs (Intel Xeon), summing to 8.1 min.", "r²SCAN single point, 8 runs: from 30 s (16 atoms, 810 k-points) to 3.4 min (48 atoms, 42 k-points, cell with vacuum) on 16 vCPUs (Intel Xeon), summing to 10 min.", "r²SCAN single point, 3 runs (8 atoms): from 41 s (1,440 k-points) to 92 s (1,428 k-points) on 4 vCPUs (Intel Xeon), summing to 3.5 min.", "Together these used 6.4 vCPU-hours.", "These runs were for 6 cuts of its faces together."]}}